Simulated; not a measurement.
{"step": "CH3CHCH* + O* → CH3CHC* + OH*", "face": "Co(0001)", "about": "Part of a network of reactions for the thermal atomic layer deposition of Co on itself. The slab was cut from the crystal at rev-vdW-DF2's lattice (a = 2.478, c = 4.003 Å), and is 6.0 Å thick, with its lowest 50% of atoms held. It's a magnet in rev-vdW-DF2, with up to 1.7 μB on an atom, and the learned potentials that proposed its structures take no spin. In rev-vdW-DF2's tests of this slab with Cl, CO and an adatom, a finer k-mesh than the energies' moved an energy of adsorption by up to 0.02 eV (1.2%), a wider cell (where the site was the same) by 0.01 eV (0.7%), and more held layers by 0.02 eV (0.9%), where the percentages are of those energies' mean size. r²SCAN+rVV10 makes the clean slab a stronger magnet than rev-vdW-DF2 does (1.80 μB an atom against 1.67), and can stand apart on it: counted from CH₄ and H₂, it puts a C atom 0.67 eV higher, against at most 0.13 on the pure metals without spin.", "method": "Plane-wave PAW DFT in our DFT code. rev-vdW-DF2 made the structures and vibrations, from starts that learned potentials proposed, and r²SCAN+rVV10, optB88-vdW and RPBE are single points on those structures. optB88-vdW is close kin to rev-vdW-DF2, so their agreement shows little, and RPBE has no dispersion, so it binds large fragments too weakly. A star marks what is adsorbed. Each fragment is alone in its cell on a clean face, where a film that grows is crowded and rough. Energies are electronic, with no zero-point energy unless they say so. The slab is Co64, with its lowest 32 atoms held, in a cell of 0.85 nm² by 22.5 Å, with a dipole correction. Its k-mesh is 2×2 shifted for structures and 3×3 shifted for energies, which are extrapolated from a Gaussian smearing of 0.2 eV. Each energy had a search for lower electronic states. rev-vdW-DF2's also tested for a magnet, and the other methods have spin only where it found one. Wavenumbers are with the slab held still, so by the reduced mass the stretch of a bond to one of its atoms is too low, by up to about half where that atom is much the lighter. Reactants and products are each at their lowest found, and apart, from runs that aren't among those timed here. Atoms count as bonded within 1.22 times the sum of their covalent radii plus 0.1 Å, and hollows of different stacking aren't told apart.", "search": "The learned potential PET-MAD began 18 scans and 40 guesses with the bonds half made, and refined the lowest, which it also tried at 24 other places. Another learned potential climbed from 32 copies of the lowest tops. DFT tried 4 of the lowest paths, and a lower one may exist. Moves between sites and conformers are taken to be faster than the step. One calculator jumped between all these structures, which is the likely cause of any warning on its trajectory's energy.", "known_errors": ["Against 15 barriers of small molecules on Ru, Rh, Ir and NiAl, derived from measurements (three are those of functionals that match molecular beams, one of them RPBE), the mean absolute error was 0.41 eV (46% of the mean size) in rev-vdW-DF2, 0.50 (55%) in r²SCAN+rVV10, 0.35 (39%) in optB88-vdW and 0.16 (18%) in RPBE. On average rev-vdW-DF2 put the 7 from the gas 0.56 eV (77%) too low, the 5 splittings on the surface 0.29 eV (31%) too low and the 3 recombinations 0.28 eV (22%) too high. In rev-vdW-DF2, 29 differences between them of over 0.2 eV (0.87 on average) were 58% off, and 86% had the right sign. So rev-vdW-DF2 missed our pass mark (0.2 eV and 25%, with differences under 50% off and 85% right in sign). RPBE met it. Trends between faces are barely tested. No measured case had a halogen, a precursor or a large ligand, or was on Mo or a silicide.", "A random 162 steps were searched again on PET-MAD alone, about three times as hard and from another seed. In rev-vdW-DF2 its top was over 0.1 eV lower (about 14% of a typical barrier) in 24, and that much higher in 11. Only 10 of the lower ones were converged saddles that lead to the products, and those were at most 0.5 eV lower.", "As a test of the program alone, VASP made r²SCAN+rVV10 single points on the same structures for 1099 steps of smaller fragments without spin. Its barriers differed from our DFT code's by a mean 0.004 eV (0.6% of their mean size), and by at most 0.03."], "outcome": "The top is a saddle that was converged on DFT's forces, with a negative curvature along its mode. DFT relaxations from its two sides gave the structures before and after it. Those could stop at 0.05 eV/Å, so either may be a shelf and no true minimum.", "top_above_the_reactants_eV": {"rev-vdW-DF2": 0.99, "r²SCAN+rVV10": 0.98, "optB88-vdW": 1.04, "RPBE": 1.01, "range": "0.06 eV, 6% of their mean size (0.06 eV without RPBE)"}, "reaction_energy_eV": {"rev-vdW-DF2": 0.0, "r²SCAN+rVV10": -0.07, "optB88-vdW": -0.01, "RPBE": -0.02, "range": "0.07 eV, of values near zero (0.07 eV without RPBE)", "signs": "too near zero to tell"}, "rates": {"about": "By transition-state theory, at kT/h over the highest in free energy of the top and the two sides, with no tunnelling, diffusion or count of equivalent paths. Where two fragments meet, a constant is per site, and is to be multiplied by both coverages. The adsorbate's atoms vibrate harmonically on a rigid slab, with imaginary modes and those under 50 cm⁻¹ raised to that, which understates the entropy of what is loosely bound.", "°C": [200, 300, 400], "forward": {"rev-vdW-DF2_zero_point_change_to_the_top_eV": -0.12, "rev-vdW-DF2_prefactor_over_the_top_at_300_°C_per_s": "9.8e+12", "log10_rate_constant_per_s": {"rev-vdW-DF2": [3.6, 5.3, 6.5], "r²SCAN+rVV10": [3.8, 5.5, 6.7], "optB88-vdW": [3.2, 5.0, 6.2], "RPBE": [3.5, 5.2, 6.4], "range": [0.6, 0.5, 0.5], "range_without_RPBE": [0.6, 0.5, 0.5]}}, "backward": {"rev-vdW-DF2_zero_point_change_to_the_top_eV": -0.14, "rev-vdW-DF2_prefactor_over_the_top_at_300_°C_per_s": "5.3e+12", "log10_rate_constant_per_s": {"rev-vdW-DF2": [3.6, 5.2, 6.3], "r²SCAN+rVV10": [3.0, 4.7, 5.9], "optB88-vdW": [3.0, 4.7, 5.9], "RPBE": [3.2, 4.8, 6.0], "range": [0.6, 0.5, 0.4], "range_without_RPBE": [0.6, 0.5, 0.4]}}}, "in_rev-vdW-DF2": {"apart": {"CH3CHCH*": "C to 3 Co; H to 1 Co; C to 1 Co", "O*": "O to 3 Co", "CH3CHC*": "C to 3 Co; C to 1 Co", "OH*": "O to 3 Co"}, "along_the_path": {"before": {"eV_against_the_top_on_the_structures_mesh": -0.81, "parting_C1–H2_Å": 1.1, "forming_H2–O9_Å": 2.48, "bonded": "C to 2 Co (×2); H to 1 Co; O to 3 Co"}, "top": {"eV_against_the_top_on_the_structures_mesh": 0.0, "parting_C1–H2_Å": 1.41, "forming_H2–O9_Å": 1.31, "bonded": "C to 3 Co; H to 1 Co; C to 1 Co; O to 3 Co"}, "after": {"eV_against_the_top_on_the_structures_mesh": -0.85, "parting_C1–H2_Å": 3.93, "forming_H2–O9_Å": 0.97, "bonded": "C to 3 Co; C to 1 Co; O to 3 Co"}}, "at_the_top": {"bonds_to_the_slab_Å": {"C1–Co(s)": [1.91, 1.95, 2.0], "H2–Co(s)": [1.77], "C3–Co(s)": [2.19], "O9–Co(s)": [1.9, 1.9, 2.1]}, "own_bonds_Å": {"C1–C3": 1.4, "C3–H4": 1.1, "C3–C5": 1.51, "C5–H6": 1.1, "C5–H7": 1.1, "C5–H8": 1.1}, "bader_charge_e": -1.18, "bader_charges_e": {"C1": -0.59, "H2": 0.36, "C3": -0.08, "H4": 0.04, "C5": 0.03, "H6": 0.02, "H7": 0.01, "H8": 0.02, "O9": -0.98}, "work_function_eV": {"clean": 5.21, "with_it": 4.72}, "d_band_centre_of_the_bonded_atoms_when_clean_eV": -1.39, "moment_of_the_cell_μB": {"clean": 106.89, "with_it": 105.61}, "largest_move_of_a_slab_atom_Å": 0.1, "wavenumbers_cm-1": "1492i 87 104 200 228 246 283 322 399 442 492 573 761 834 904 994 1042 1204 1340 1362 1402 1413 1436 2911 2969 2991 3004", "structure_Å": "C1 0.00 0.00 1.35; H2 0.76 -1.16 1.64; C3 -0.02 1.10 2.22; H4 -0.99 1.46 2.57; C5 1.15 1.49 3.09; H6 1.21 2.58 3.20; H7 2.10 1.12 2.69; H8 1.01 1.07 4.11; O9 1.28 -2.32 1.34; Co(s) -1.21 -0.72 0.06; Co(s) 1.36 -0.67 0.05; Co(s) 0.10 1.47 0.07; Co(s) 0.03 -2.94 0.05; Co(s) 2.60 -2.88 0.09"}}, "run_times": ["a search for a fragment's poses with the learned potential PET-MAD (72 atoms): 296 s on 16 vCPUs (AMD EPYC).", "a search for a step's saddles with the learned potential PET-MAD (73 atoms): 1,390 s on 16 vCPUs (Intel Xeon).", "rev-vdW-DF2 search for a saddle and its ends in our DFT code, with the learned potential PET-MAD choosing the steps, 2 runs (73 atoms): 542 to 2,347 s each on 16 vCPUs (AMD EPYC).", "rev-vdW-DF2 relaxation of a slab in our DFT code (64 atoms): 82 s on 16 vCPUs (Intel Xeon).", "rev-vdW-DF2 single point on a slab in our DFT code, with a search for lower electronic states, 3 runs (64 to 73 atoms): 138 to 294 s each on 16 vCPUs (AMD EPYC, Intel Xeon).", "r²SCAN+rVV10 single point on a slab in our DFT code, with a search for lower electronic states, 2 runs (64 to 73 atoms): 241 to 381 s each on 16 vCPUs (AMD EPYC).", "optB88-vdW single point on a slab in our DFT code, with a search for lower electronic states, 2 runs (64 to 73 atoms): 277 to 445 s each on 16 vCPUs (Intel Xeon).", "RPBE single point on a slab in our DFT code, with a search for lower electronic states, 2 runs (64 to 73 atoms): 124 to 429 s each on 16 vCPUs (AMD EPYC, Intel Xeon).", "searches for saddles and their ends with a learned potential, and not DFT (73 atoms): 12 s on one shared H100.", "rev-vdW-DF2 force constants of an adsorbate by finite differences in our DFT code, 2 runs (73 atoms): 639 to 772 s each on 16 vCPUs (AMD EPYC, Intel Xeon)."]}